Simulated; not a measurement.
{"formula": "Sr(VO)2(PO4)2", "space_group": "Fdd2", "property": "band gap", "method": {"name": "HSE06, without phonons or spin–orbit coupling", "program": "dft", "known_error": "In our tests on seven magnetic oxides of Ti or V, HSE06's gap was 0.9 to 2.2 eV wider than the measured one."}, "notes": ["The least direct gap is taken within one spin.", "Excitations within a partly filled d shell can absorb light far below this gap.", "Coordinates of k are in the reciprocal axes of the conventional cell.", "The remaining notes are on the crystal's structure and ground state.", "r²SCAN+U can choose the wrong magnetic order, or give one to a crystal that really has none.", "A U can give moments to a compound with one d electron that really has none, as it does the metal SrVO₃, and VO₂, whose ions really pair."], "caution": "The crystal's structure or ground state is in some doubt; see the notes after the results.", "structure": {"cell": {"a": 11.894, "b": 15.987, "c": 7.257}, "sites": [["Sr", "8a", 0, 0, 0], ["V", "16b", 0.1108, 0.1185, 0.6052], ["P", "16b", 0.0001, 0.2094, 0.9949], ["O", "16b", 0.002, 0.084, 0.4934], ["O", "16b", 0.0102, 0.151, 0.8274], ["O", "16b", 0.0132, 0.3469, 0.6659], ["O", "16b", 0.103, 0.2324, 0.485], ["O", "16b", 0.1055, 0.2654, 0.0053]], "relaxed_in": "r²SCAN+U (U = 1 eV on V)", "starting_structure": "a measured one from the Crystallography Open Database"}, "values": {"band_gap_eV": 3.23, "gap_type": "indirect, but nearly direct", "valence_top_at": "Γ", "conduction_bottom_at": "zone-boundary point k = (0.5, 0.5, 0.5)", "least_direct_gap_eV": 3.25, "least_direct_gap_at": "Γ", "sizes_of_the_largest_moments_within_atomic_spheres_μB": {"V": 0.74, "O": 0.12}}, "measured": ["Measured: ordered moment 0.9 μB (powder, for V, 1.8 K, saturation magnetization per V)."], "ground_state": {"method": "r²SCAN+U", "program": "dft", "energy_above_hull_meV_per_atom": 0, "band_gap_eV": 1.64, "magnetic_order": "ferromagnetic", "kind_of_order_is_decided_in_this_method": false}, "notes_on_the_results": {"notes": ["Both edges belong to the majority spin.", "The remaining notes are on the crystal's structure and ground state.", "The magnetic order is undecided, since the lowest states are too close to rank with confidence.", "The gap depends on the order: in r²SCAN+U and on the same k-points, another state, with opposed spins and no net moment, has a gap that is 0.12 eV wider."]}, "run_times": {"this_property": ["HSE06 single point with band energies (30 atoms, 3×3×3 k-mesh, bands at 5 k-points, spin-polarised): 2.4 min on 16 vCPUs (AMD EPYC)."]}}